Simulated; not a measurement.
{"formula": "C13H12FNO4", "space_group": "P-1", "property": "band gap", "method": {"name": "HSE06, without phonons or spin–orbit coupling, but for the values that name the coupling", "program": "dft", "known_error": ""}, "notes": ["Coordinates of k are in the reciprocal axes of the conventional cell."], "values": {"band_gap_eV": 3.59, "gap_type": "indirect, but nearly direct", "valence_top_at": "zone-boundary point k = (0, 0, 0.5)", "conduction_bottom_at": "zone-boundary point k = (0.5, 0, 0)", "least_direct_gap_eV": 3.61, "least_direct_gap_at": "zone-boundary point k = (0, 0, 0.5)", "band_gap_with_spin_orbit_eV": 3.59}, "structure": {"cell": {"a": 6.223, "b": 9.251, "c": 10.634, "alpha": 87.98, "beta": 79.11, "gamma": 72.24}, "sites": [["C", "2i", 0.0273, 0.1377, 0.1766], ["C", "2i", 0.0267, 0.6133, 0.3209], ["C", "2i", 0.0821, 0.3154, 0.5605], ["C", "2i", 0.0714, 0.9866, 0.7691], ["C", "2i", 0.0935, 0.3693, 0.7797], ["C", "2i", 0.2608, 0.6566, 0.7035], ["C", "2i", 0.2848, 0.0858, 0.1402], ["C", "2i", 0.2771, 0.7176, 0.9289], ["C", "2i", 0.3104, 0.2306, 0.546], ["C", "2i", 0.3235, 0.2837, 0.7603], ["C", "2i", 0.3847, 0.4433, 0.2077], ["C", "2i", 0.3882, 0.6454, 0.805], ["C", "2i", 0.4363, 0.2136, 0.6423], ["H", "2i", -0.0097, 0.3269, 0.482], ["H", "2i", 0.0113, 0.4207, 0.8732], ["H", "2i", 0.0082, 0.0268, 0.6813], ["H", "2i", 0.0176, 0.0809, 0.8381], ["H", "2i", 0.2584, 0.9455, 0.7459], ["H", "2i", 0.3054, 0.4476, 0.125], ["H", "2i", 0.3384, -0.0159, 0.0792], ["H", "2i", 0.3445, 0.1744, 0.0888], ["H", "2i", 0.335, 0.5216, 0.3876], ["H", "2i", 0.359, 0.0591, 0.2262], ["H", "2i", 0.417, 0.2727, 0.8381], ["H", "2i", 0.3838, 0.8521, 0.3753], ["O", "2i", 0.0348, 0.7401, 0.7305], ["O", "2i", 0.0562, 0.8069, 0.939], ["O", "2i", 0.3371, 0.5925, 0.5991], ["O", "2i", 0.3621, 0.7009, 0.0249], ["N", "2i", 0.2579, 0.5245, 0.3101], ["F", "2i", 0.4147, 0.1612, 0.4311]], "relaxed_in": "r²SCAN+rVV10", "starting_structure": "a measured one from the Crystallography Open Database"}, "ground_state": {"method": "r²SCAN+rVV10", "program": "dft", "energy_above_hull_meV_per_atom": 234, "band_gap_eV": 2.86, "magnetic_order": "none"}, "notes_on_the_results": {"notes": ["Spin–orbit coupling doesn't change the gap in r²SCAN on this structure, and so is taken not to change HSE06's."]}, "run_times": {"this_property": ["HSE06 single point with band energies (62 atoms, 18 k-points, bands at 6 k-points): 31 s on 32 vCPUs (Intel Xeon).", "r²SCAN single point, 2 runs (62 atoms): 6 s (18 k-points) and 29 s (72 k-points) on 16 vCPUs.", "r²SCAN single point with band energies, 2 runs (62 atoms, 18 k-points): 13 s (bands at 62 k-points) and 49 s (bands at 111 k-points) on 16 vCPUs.", "r²SCAN+SOC single point with band energies (62 atoms, 18 k-points, with a search for the band edges over many further k-points): 30 s on 16 vCPUs (Intel Xeon).", "Together these used 50 vCPU-minutes.", "Of these, the runs added for a study of the band edges with spin–orbit coupling (methods run: r²SCAN, r²SCAN+SOC) used 34 vCPU-minutes.", "A calculation may also rest on runs that weren't added for it."]}}